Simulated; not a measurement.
{"formula": "RhSi4As4", "space_group": "P1", "property": "optical response and colour of a metal", "method": {"name": "r²SCAN", "program": "dft", "known_error": "In our tests on 21 metals, its reflectance near 633 nm missed the measured one by 4 percentage points in the median, but by 19 to 28 in copper, TiN and AuAl₂, and in an earlier test by 38 in VN."}, "notes": ["The spectrum is that of independent particles, without local fields or spin–orbit coupling. The free electrons' damping isn't calculated, but taken as 0.1 eV. The transitions between bands are smeared by 0.1 eV, and their lifetimes, which would smooth peaks and dips, are left out.", "A reflectance is a flat surface's at normal incidence, and the colour is that of its mirror reflection in daylight. They and ε are means over polarisations. The film is free-standing and has that mean ε, and the sunlight is AM1.5G. The sphere is far smaller than the wavelength, and a value for a range is a mean over photon energy.", "The lowest plasmon is taken as the first energy at which ε₁ rises through zero with an ε₂ under 2, or under 5 if that zero is sharp. The strongest peak of energy loss can lie far higher. Over 8 eV ε₁ often grazes zero, so the plasmon can be many eV wide, and another zero could have counted. Its energy hasn't been tested against measurement."], "structure": {"cell": {"a": 5.179, "b": 5.954, "c": 6.437, "alpha": 84.53, "beta": 68, "gamma": 70.01}, "sites": [["Rh", "1a", 0, 0, 0], ["Si", "1a", 0.2381, 0.3696, 0.4386], ["Si", "1a", 0.3464, 0.6197, 0.8939], ["Si", "1a", 0.6851, 0.7969, 0.2265], ["Si", "1a", 0.8517, 0.9895, 0.703], ["As", "1a", 0.1679, 0.0396, 0.3261], ["As", "1a", 0.3431, 0.2497, 0.7696], ["As", "1a", 0.6282, 0.4359, 0.1271], ["As", "1a", 0.7651, 0.6693, 0.575]], "relaxed_in": "r²SCAN", "starting_structure": "a calculated one from the Open Quantum Materials Database"}, "values": {"unscreened_plasma_energy_of_free_electrons_eV": 3.05, "least_unscreened_plasma_energy_over_polarisations_eV": 2.62, "polarisation_of_plasmon_and_onset": "in the direction in which the crystal conducts best", "lowest_plasmon_eV": 18.69, "interband_onset_eV": null, "reflectance_percent": {"450 nm": 45, "550 nm": 41, "633 nm": 33, "650 nm": 32}, "permittivity_at_633_nm": {"ε1": 13, "ε2": 3.9}, "interband_ε2": {"0.5 eV": 34, "0.75 eV": 17, "1 eV": 10, "1.25 eV": 7.0, "1.5 eV": 5.1, "2 eV": 3.9, "3 eV": 17, "5 eV": 16}, "colour_CIELAB": {"L*": 69, "a*": -6, "b*": -6, "C*": 8}, "sunlight_absorbed_by_an_opaque_piece_percent": 60, "daylight_through_a_10_nm_film_percent": 38, "width_of_hyperbolic_range_eV": 0.0, "absorption_of_a_small_sphere_in_water_um2_per_um3": {"400 to 700 nm": 5.6, "700 to 1350 nm": 7.4}, "mean_interband_ε2_from_800_to_2500_nm": 13}, "ground_state": {"method": "r²SCAN", "program": "dft", "energy_above_hull_meV_per_atom": 77, "magnetic_order": "none"}, "notes_on_the_results": {"notes": ["The free electrons' plasma energy is 3.05 eV (3.3 at 55° from b, 3.1 at 32° from c and 2.6 at 38° from b). The plasmon is given for light polarised in the direction in which the crystal conducts best. That polarisation's ε₁ first rises through zero at 1.06 eV, but with an ε₂ of 10 that is too damped to count as a plasmon. The lowest zero that is sharp, or has little loss, is the plasmon at 18.69 eV.", "Up to 8 eV, the mean ε₂ of the transitions between bands has local peaks of 35 at 0.5 eV and 19 at 3.8 eV. For light polarised in the direction in which the crystal conducts best, the ε₂ of the transitions between bands is already over 1 at 0.3 eV, the lowest energy that is looked at, so no onset is given. A clear window, in which it stays under 1 just above the plasmon, is looked for only where the plasmon lies under 5 eV.", "At 633 nm, depending on the polarisation, the reflectance runs from 29 to 38%, a contrast of 9 points.", "Between 0.5 and 5 eV, a small sphere of it in water absorbs with its most prominent peak at 1.17 eV, where its cross-section for each volume is 9.4 μm² per μm³ and ε is −1.1 + 9.4i for the polarisation that absorbs most. By 5 eV that cross-section has risen further, to 33. The sphere's plasmon needs ε₁ near −3.5 and a small ε₂.", "From 4.27 eV to 5.01 eV, ε₁ is negative for one polarisation and positive for another, and that is the widest of several such stretches. But to count as hyperbolic it has to be larger in size than ε₂ in both, and no such range is 0.05 eV wide. Within that stretch it comes nearest at 4.72 eV, where ε is −1.9 + 16i at 53° from a and 1.7 + 16i at 28° from c."]}, "run_times": {"this_property": ["r²SCAN single point with independent-particle optics (9 atoms, 432 k-points, 104 bands, k·p interpolation between the k-points): 64 s on 16 vCPUs (AMD EPYC)."]}}